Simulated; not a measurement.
{"formula": "Sc6Sn2O", "space_group": "P-3m1", "property": "optical response and colour of a metal", "method": {"name": "r²SCAN", "program": "dft", "known_error": "In our tests on 21 metals, its reflectance near 633 nm missed the measured one by 4 percentage points in the median, but by 19 to 28 in copper, TiN and AuAl₂, and in an earlier test by 38 in VN."}, "notes": ["The spectrum is that of independent particles, without local fields or spin–orbit coupling. The free electrons' damping isn't calculated, but taken as 0.1 eV. The transitions between bands are smeared by 0.1 eV, and their lifetimes, which would smooth peaks and dips, are left out.", "A reflectance is a flat surface's at normal incidence, and the colour is that of its mirror reflection in daylight. They and ε are means over polarisations. The film is free-standing and has that mean ε, and the sunlight is AM1.5G. The sphere is far smaller than the wavelength, and a value for a range is a mean over photon energy.", "These are the figures of the magnetic order that is given, and can change much with that order. The plasma energy and colour can be far off if the moments are false.", "The lowest plasmon is taken as the first energy at which ε₁ rises through zero with an ε₂ under 2, or under 5 if that zero is sharp. The strongest peak of energy loss can lie far higher. Over 8 eV ε₁ often grazes zero, so the plasmon can be many eV wide, and another zero could have counted. Its energy hasn't been tested against measurement.", "The remaining notes are on the crystal's structure and ground state.", "r²SCAN can give a metal moments that are too large, or that the real one lacks, and can choose the wrong order."], "caution": "The crystal's structure or ground state is in some doubt; see the notes after the results.", "structure": {"cell": {"a": 6.312, "c": 5.197}, "sites": [["Sc", "6i", 0.1662, 0.8338, 0.2519], ["Sn", "2d", "1/3", "2/3", 0.7468], ["O", "1a", 0, 0, 0]], "relaxed_in": "r²SCAN", "starting_structure": "a calculated one from the Alexandria database"}, "values": {"unscreened_plasma_energy_of_free_electrons_eV": 2.35, "least_unscreened_plasma_energy_over_polarisations_eV": 1.97, "polarisation_of_plasmon_and_onset": "across c", "lowest_plasmon_eV": 14.29, "interband_onset_eV": null, "reflectance_percent": {"450 nm": 39, "550 nm": 44, "633 nm": 46, "650 nm": 45}, "permittivity_at_633_nm": {"ε1": 4.8, "ε2": 16}, "interband_ε2": {"0.5 eV": 44, "0.75 eV": 24, "1 eV": 16, "1.25 eV": 17, "1.5 eV": 15, "2 eV": 16, "3 eV": 11, "5 eV": 8.4}, "colour_CIELAB": {"L*": 72, "a*": 0, "b*": 5, "C*": 5}, "sunlight_absorbed_by_an_opaque_piece_percent": 54, "daylight_through_a_10_nm_film_percent": 32, "width_of_hyperbolic_range_eV": 0.0, "absorption_of_a_small_sphere_in_water_um2_per_um3": {"400 to 700 nm": 16, "700 to 1350 nm": 7.0}, "mean_interband_ε2_from_800_to_2500_nm": 21}, "ground_state": {"method": "r²SCAN", "program": "dft", "energy_above_hull_meV_per_atom": 6, "magnetic_order": "ferromagnetic", "kind_of_order_is_decided_in_this_method": false}, "notes_on_the_results": {"notes": ["The free electrons' plasma energy is 2.35 eV (2.5 across c and 2.0 along c). The plasmon is given for light polarised across c, where the crystal conducts best. That polarisation's ε₁ first rises through zero at 1.02 eV, but with an ε₂ of 17 that is too damped to count as a plasmon. The lowest zero that is sharp, or has little loss, is the plasmon at 14.29 eV.", "For light polarised across c, the ε₂ of the transitions between bands is already over 1 at 0.3 eV, the lowest energy that is looked at, so no onset is given. A clear window, in which it stays under 1 just above the plasmon, is looked for only where the plasmon lies under 5 eV.", "At 633 nm, depending on the polarisation, it reflects 43% across c and 51% along c, a contrast of 8 points.", "The absorption of a small sphere of it in water has no strong, clear peak between 0.5 and 5 eV, but rises to 60 μm² per μm³ by 5 eV. The sphere's plasmon needs ε₁ near −3.5 and a small ε₂.", "From 0.41 eV to 1.01 eV, ε₁ is negative for one polarisation and positive for another, and that is the widest of several such stretches. But to count as hyperbolic it has to be larger in size than ε₂ in both, and no such range is 0.05 eV wide. Within that stretch it comes nearest at 0.84 eV, where ε is −5.5 + 22i across c and 4.8 + 18i along c.", "The remaining notes are on the crystal's structure and ground state.", "The magnetic order is undecided, since the lowest states are too close to rank with confidence."]}, "run_times": {"this_property": ["r²SCAN single point with independent-particle optics (9 atoms, 576 k-points, 82 empty bands, spin-polarised): 7.7 min on 16 vCPUs (Intel Xeon)."]}}